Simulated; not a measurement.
{"formula": "SrCu2F8", "space_group": "I422", "property": "piezoelectric response", "method": {"name": "r²SCAN, from the Berry phases and stresses of strained cells, the Born charges and the vibrations at Γ, at 0 K", "program": "dft", "known_error": "In our tests of r²SCAN on three crystals like wurtzite, d₃₃ was 2 to 20% from the measured one, and a soft crystal's coefficients, or those whose electrons' and atoms' parts largely cancel, can be much further off."}, "notes": ["The remaining notes are on the crystal's structure and ground state.", "In our tests on oxides and fluorides of Cu or Ag that is beyond divalent, the gap in r²SCAN was typically 45 to 65% narrower than HSE06's, which may itself be too wide."], "caution": "The crystal's structure or ground state is in some doubt; see the notes after the results.", "values": {"largest_longitudinal_e_C_per_m2": null, "largest_longitudinal_d_pC_per_N": null, "largest_shear_d_pC_per_N": null, "size_of_hydrostatic_d_pC_per_N": null, "largest_longitudinal_g_mV_m_per_N": null, "largest_thickness_coupling_k2_percent": null, "largest_shear_thickness_coupling_k2_percent": null, "largest_clamped_film_e31f_C_per_m2": null, "largest_harvesting_figure_GPa": null, "e_C_per_m2": null, "d_pC_per_N": null}, "structure": {"cell": {"a": 5.426, "c": 10.891}, "sites": [["Sr", "2a", 0, 0, 0], ["Cu", "4d", 0, 0.5, 0.25], ["F", "16k", 0.1596, 0.3334, 0.8626]], "relaxed_in": "r²SCAN", "starting_structure": "a calculated one, made by putting other elements into a structure from the Materials Project or the Crystallography Open Database and relaxing it with the learned potential PET-OMat"}, "ground_state": {"method": "r²SCAN", "program": "dft", "energy_above_hull_meV_per_atom": 61, "magnetic_order": "none"}, "notes_on_the_results": {"notes": ["No reliable coefficients were found. A vibration at Γ is imaginary, at 35i cm⁻¹, so in r²SCAN the crystal would distort, unless zero-point motion or heat holds it. The response to a strain is given only at a minimum. That vibration's kinetic energy is 96% F. Moving the atoms along the vibration at 35i cm⁻¹ would lower the space group to C2, or further, depending on how its components are combined.", "The remaining notes are on the crystal's structure and ground state.", "Another structure of this formula, one from Alexandria in space group C2, lies 7 meV per atom below the crystal."]}, "run_times": {"this_property": ["r²SCAN DFPT Γ-point phonons, permittivity and Born charges with their ground state (11 atoms, 5×5×5 k-mesh, further k-points of its own for the field's response): 30 s on 16 vCPUs (AMD EPYC)."]}}